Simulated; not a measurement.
{"formula": "In3Se2", "space_group": "Fdd2", "property": "surface energy and work function", "of": {"face": "(1 1 1)", "terminations": ["half a plane of In, with In at 1.30 Å and Se at 1.49 Å beneath it as cut", "half a plane of In, with In at 0.61 Å and Se at 0.89 Å beneath it as cut"]}, "method": {"name": "r²SCAN+rVV10 on a slab", "program": "dft"}, "notes": ["The cut leaves half of one plane on each side, and a face that ends in a whole plane can have very different values.", "The slab's two sides differ, so its energy and stress are their means, and any pair of numbers is in the order of the terminations.", "The slab is bare and stoichiometric. A learned potential (PET-OMat) chose its cut and starting positions, from which r²SCAN+rVV10 relaxed it, with its middle held."], "caution": "Some of these results are doubtful; see the notes after them.", "structure": {"cell": {"a": 12.153, "b": 13.125, "c": 6.391}, "sites": [["In", "8a", 0, 0, 0], ["In", "16b", 0.0522, 0.1451, 0.4595], ["Se", "16b", 0.1034, 0.1922, 0.8751]], "relaxed_in": "r²SCAN+rVV10", "starting_structure": "a calculated one from the Alexandria database", "slab": {"atoms": 60, "thickness_A": 15.6, "surface_cell": {"a": 7.3, "b": 13.73, "gamma": 101.8}}}, "values": {"mean_surface_energy_J_per_m2": null, "work_function_eV": null}, "ground_state": {"method": "r²SCAN+rVV10", "program": "dft", "energy_above_hull_meV_per_atom": 99, "magnetic_order": "none"}, "notes_on_the_results": {"notes": ["More than 3.5 Å below the face, neighbouring atoms move 0.6 Å against each other as the slab relaxes, so it may no longer be a piece of this crystal. So its figures are unreliable, and none is given as a value.", "The cut breaks 8.2 In–Se (2.80 to 3.08 Å) and 4.1 In–In (3.08 Å) bonds per nm², besides 8.2 In–In (3.47 to 3.56 Å) contacts, for the two new faces together.", "The remaining notes are on the crystal's structure and ground state.", "Another structure of this formula, one from Alexandria in space group R-3m, lies 57 meV per atom below the crystal."], "on_the_method": {"known_error": "None applies, since it gives no value."}}, "run_times": {"this_property": ["The learned potential PET-OMat, first guess at the structure, which DFT may not use (10 atoms): 12 s on 4 vCPUs (AMD EPYC).", "The learned potential PET-OMat, screening and relaxations of candidate slabs, 3 runs (at most 112 atoms): from 74 s (1 face) to 6.3 min (13 faces) on 16 vCPUs, summing to 9.2 min.", "r²SCAN+rVV10 relaxation in a fixed cell, 6 runs (cell with vacuum): from 64 s (40 atoms, 18 k-points, 7 steps) to 3.5 min (60 atoms, 15 k-points, 10 steps) on 16 vCPUs, summing to 13 min.", "r²SCAN+rVV10 single point, 11 runs: from 30 s (10 atoms, 832 k-points) to 4.0 min (60 atoms, 32 k-points, cell with vacuum) on 16 vCPUs, summing to 21 min.", "Together these used 12 vCPU-hours.", "These runs were for 6 cuts of its faces together."]}}